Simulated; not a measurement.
{"material": "amorphous Y₀.₉Al₀.₁O₁.₅ on 4H-SiC", "family": "amorphous insulators on GaN and silicon carbide", "design": {"channel": "4H-SiC", "host": "Y", "guest": "Al", "share": 0.1, "nitrogen": 0}, "what": "one periodic stack of amorphous Y₀.₉Al₀.₁O₁.₅ and 4H-SiC(0001), with two interfaces", "formula": "Al4Y34C120H24O69Si120", "method": "Quenched from the melt with the learned potential PET-MAD, and partly relaxed in r²SCAN with the channel's inner planes held. The barriers use this stack's line-up, HSE06 edges for the channel, and dielectric-dependent PBE0 edges for the vibrating glass. The channel is two mirrored halves, whose backs are capped with hydrogen and face each other across a gap.", "check_against_measurements": {"summary": "Barriers for holes were compared with 18 photoemission values from three groups, mostly of simple oxides on GaN. A change of insulator within one group's values was 0.63 eV off, against 1.03 eV for predicting no change, but among the metal oxides alone it was hardly better than predicting no change. Barriers for electrons failed the same check (1.6 eV off, no better than no change), and oxynitrides, the interface's own dipole and the other properties are unchecked.", "properties": {"barrier for holes": {"bar": "missed, with an error in a change of 0.63 eV, where 0.5 was allowed and predicting no change gives 1.03", "least_change_taken_as_resolved": "0.65 eV"}}, "failed": {"barrier for electrons": "an error in a change of 1.63 eV, against a bar of 0.50 and 1.60 for predicting no change"}}, "known_limit": "Against 12 measured cases on GaN and SiC, ten of this method's conduction edges were within about 0.8 eV, as often high as low. MgO's was about 3 eV too low, and that of an oxide of Al and Ti 1.5 eV too high. So a change in the barrier for electrons between insulators was no better than predicting none.", "caveats": ["By our own rule, a cell is partly crystallised if its cations' strongest Bragg peak is over half a perfect crystal's. Glassy ones have 0.15 to 0.4 of it, and some lie between.", "The hybrid's gaps of these glasses can miss those of real films by about 2 eV either way. Silica's is 9.9 eV against a measured 8.9 (Afanas'ev and Stesmans, 2000), and MgO's barriers on GaN are 2.3 eV for holes and 0.1 for electrons, against a measured 1.2 and 2.8 (Supardan and colleagues, 2019)."], "quench_ps": 13.8, "partly_crystallised": false, "strongest_bragg_peak_of_the_cations": 0.43, "barriers_ev": {"electrons": 0.61, "holes": 2.097}, "r2scan_gap_at_one_k_point_ev": 1.58, "largest_force_left_ev_angstrom": 0.056, "structure_from_learned_potential": {"lattice_angstrom": [[9.228, 5.328, 0.0], [-9.228, 5.328, 0.0], [0.0, 0.0, 45.018]], "sites_fractional": [["Si", 0.001, 0.5027, 0.6097], ["Si", 0.1652, 0.8399, 0.6097], ["Si", 0.0019, 0.0071, 0.6087], ["Si", 0.1751, 0.3432, 0.6092], ["Si", 0.3336, 0.676, 0.6089], ["Si", 0.3275, 0.1669, 0.6071], ["Si", 0.5041, 0.5019, 0.6081], ["Si", 0.6632, 0.834, 0.6088], ["Si", 0.5032, 0.0062, 0.6094], ["Si", 0.6691, 0.3364, 0.6093], ["Si", 0.8345, 0.675, 0.6102], ["Si", 0.8359, 0.1716, 0.6084], ["C", 0.1652, 0.6719, 0.5958], ["C", 0.3339, 0.0021, 0.5951], ["C", 0.1658, 0.1727, 0.594], ["C", 0.339, 0.5093, 0.5952], ["C", 0.5001, 0.8392, 0.5947], ["C", 0.5001, 0.3328, 0.5951], ["C", 0.6681, 0.6696, 0.5947], ["C", 0.8327, 0.0021, 0.5955], ["C", 0.6687, 0.171, 0.595], ["C", 0.8343, 0.5052, 0.5961], ["C", 0.0007, 0.8389, 0.5952], ["C", 0.0042, 0.3381, 0.5952], ["Si", 0.1661, 0.6676, 0.5532], ["Si", 0.3333, 0.9998, 0.5529], ["Si", 0.166, 0.1677, 0.5525], ["Si", 0.3343, 0.5018, 0.553], ["Si", 0.4999, 0.8343, 0.5528], ["Si", 0.5002, 0.3331, 0.5528], ["Si", 0.6671, 0.6671, 0.5529], ["Si", 0.8333, 0.0002, 0.5531], ["Si", 0.6668, 0.1673, 0.5529], ["Si", 0.8334, 0.501, 0.5535], ["Si", 1.0, 0.834, 0.5531], ["Si", 0.0008, 0.3341, 0.5531], ["C", 0.1667, 0.5, 0.539], ["C", 0.3333, 0.8333, 0.539], ["C", 0.1667, 1.0, 0.539], ["C", 0.3333, 0.3333, 0.539], ["C", 0.5, 0.6667, 0.539], ["C", 0.5, 0.1667, 0.539], ["C", 0.6667, 0.5, 0.539], ["C", 0.8333, 0.8333, 0.539], ["C", 0.6667, 1.0, 0.539], ["C", 0.8333, 0.3333, 0.539], ["C", 0.0, 0.6667, 0.539], ["C", 0.0, 0.1667, 0.539], ["Si", 0.1667, 0.5, 0.4969], ["Si", 0.3333, 0.8333, 0.4969], ["Si", 0.1667, 1.0, 0.4969], ["Si", 0.3333, 0.3333, 0.4969], ["Si", 0.5, 0.6667, 0.4969], ["Si", 0.5, 0.1667, 0.4969], ["Si", 0.6667, 0.5, 0.4969], ["Si", 0.8333, 0.8333, 0.4969], ["Si", 0.6667, 1.0, 0.4969], ["Si", 0.8333, 0.3333, 0.4969], ["Si", 0.0, 0.6667, 0.4969], ["Si", 0.0, 0.1667, 0.4969], ["C", 0.1667, 0.6667, 0.4829], ["C", 0.3333, 0.0, 0.4829], ["C", 0.1667, 0.1667, 0.4829], ["C", 0.3333, 0.5, 0.4829], ["C", 0.5, 0.8333, 0.4829], ["C", 0.5, 0.3333, 0.4829], ["C", 0.6667, 0.6667, 0.4829], ["C", 0.8333, 0.0, 0.4829], ["C", 0.6667, 0.1667, 0.4829], ["C", 0.8333, 0.5, 0.4829], ["C", 0.0, 0.8333, 0.4829], ["C", 0.0, 0.3333, 0.4829], ["Si", 0.1667, 0.6667, 0.4409], ["Si", 0.3333, 0.0, 0.4409], ["Si", 0.1667, 0.1667, 0.4409], ["Si", 0.3333, 0.5, 0.4409], ["Si", 0.5, 0.8333, 0.4409], ["Si", 0.5, 0.3333, 0.4409], ["Si", 0.6667, 0.6667, 0.4409], ["Si", 0.8333, 0.0, 0.4409], ["Si", 0.6667, 0.1667, 0.4409], ["Si", 0.8333, 0.5, 0.4409], ["Si", 0.0, 0.8333, 0.4409], ["Si", 0.0, 0.3333, 0.4409], ["C", 1.0, 0.5, 0.4271], ["C", 0.1667, 0.8333, 0.4271], ["C", 0.0, 0.0, 0.4271], ["C", 0.1667, 0.3333, 0.4271], ["C", 0.3333, 0.6667, 0.4271], ["C", 0.3333, 0.1667, 0.4271], ["C", 0.5, 0.5, 0.4271], ["C", 0.6667, 0.8333, 0.4271], ["C", 0.5, 1.0, 0.4271], ["C", 0.6667, 0.3333, 0.4271], ["C", 0.8333, 0.6667, 0.4271], ["C", 0.8333, 0.1667, 0.4271], ["Si", 1.0, 0.5, 0.385], ["Si", 0.1667, 0.8333, 0.385], ["Si", 0.0, 0.0, 0.385], ["Si", 0.1667, 0.3333, 0.385], ["Si", 0.3333, 0.6667, 0.385], ["Si", 0.3333, 0.1667, 0.385], ["Si", 0.5, 0.5, 0.385], ["Si", 0.6667, 0.8333, 0.385], ["Si", 0.5, 1.0, 0.385], ["Si", 0.6667, 0.3333, 0.385], ["Si", 0.8333, 0.6667, 0.385], ["Si", 0.8333, 0.1667, 0.385], ["C", 0.1667, 0.6667, 0.371], ["C", 0.3333, 0.0, 0.371], ["C", 0.1667, 0.1667, 0.371], ["C", 0.3333, 0.5, 0.371], ["C", 0.5, 0.8333, 0.371], ["C", 0.5, 0.3333, 0.371], ["C", 0.6667, 0.6667, 0.371], ["C", 0.8333, 0.0, 0.371], ["C", 0.6667, 0.1667, 0.371], ["C", 0.8333, 0.5, 0.371], ["C", 0.0, 0.8333, 0.371], ["C", 0.0, 0.3333, 0.371], ["H", 0.1667, 0.6667, 0.3472], ["H", 0.3333, 0.0, 0.3472], ["H", 0.1667, 0.1667, 0.3472], ["H", 0.3333, 0.5, 0.3472], ["H", 0.5, 0.8333, 0.3472], ["H", 0.5, 0.3333, 0.3472], ["H", 0.6667, 0.6667, 0.3472], ["H", 0.8333, 0.0, 0.3472], ["H", 0.6667, 0.1667, 0.3472], ["H", 0.8333, 0.5, 0.3472], ["H", 0.0, 0.8333, 0.3472], ["H", 0.0, 0.3333, 0.3472], ["Si", 0.9988, 0.4975, 0.9997], ["Si", 0.1732, 0.8375, 0.0015], ["Si", 0.9965, 0.9986, 0.9979], ["Si", 0.1672, 0.3309, 0.9976], ["Si", 0.3288, 0.6644, 0.9987], ["Si", 0.3324, 0.1671, 0.9988], ["Si", 0.5002, 0.5005, 0.9971], ["Si", 0.6646, 0.8291, 0.9993], ["Si", 0.5039, 0.0007, 0.0052], ["Si", 0.669, 0.334, 0.9979], ["Si", 0.8406, 0.6674, 0.9987], ["Si", 0.8362, 0.1634, 0.0], ["C", 0.1652, 0.6658, 0.0142], ["C", 0.3373, 0.0046, 0.0152], ["C", 0.1653, 0.1647, 0.013], ["C", 0.3337, 0.4993, 0.0126], ["C", 0.4978, 0.8294, 0.0142], ["C", 0.5007, 0.3337, 0.0122], ["C", 0.6689, 0.6641, 0.0127], ["C", 0.8313, 0.9959, 0.0141], ["C", 0.6714, 0.1697, 0.014], ["C", 0.8334, 0.4985, 0.0139], ["C", 0.0032, 0.8356, 0.0133], ["C", 0.0021, 0.3323, 0.0135], ["Si", 0.1661, 0.6659, 0.0559], ["Si", 0.334, 0.0012, 0.0568], ["Si", 0.1662, 0.1665, 0.0551], ["Si", 0.3334, 0.4996, 0.0549], ["Si", 0.4995, 0.8322, 0.0562], ["Si", 0.5002, 0.334, 0.0549], ["Si", 0.667, 0.6658, 0.055], ["Si", 0.8334, 0.9992, 0.0556], ["Si", 0.6677, 0.1677, 0.0562], ["Si", 0.833, 0.4998, 0.0555], ["Si", 0.0, 0.8338, 0.0555], ["Si", 0.0009, 0.3333, 0.0554], ["C", 0.1667, 0.5, 0.0698], ["C", 0.3333, 0.8333, 0.0698], ["C", 0.1667, 1.0, 0.0698], ["C", 0.3333, 0.3333, 0.0698], ["C", 0.5, 0.6667, 0.0698], ["C", 0.5, 0.1667, 0.0698], ["C", 0.6667, 0.5, 0.0698], ["C", 0.8333, 0.8333, 0.0698], ["C", 0.6667, 1.0, 0.0698], ["C", 0.8333, 0.3333, 0.0698], ["C", 0.0, 0.6667, 0.0698], ["C", 0.0, 0.1667, 0.0698], ["Si", 0.1667, 0.5, 0.1119], ["Si", 0.3333, 0.8333, 0.1119], ["Si", 0.1667, 1.0, 0.1119], ["Si", 0.3333, 0.3333, 0.1119], ["Si", 0.5, 0.6667, 0.1119], ["Si", 0.5, 0.1667, 0.1119], ["Si", 0.6667, 0.5, 0.1119], ["Si", 0.8333, 0.8333, 0.1119], ["Si", 0.6667, 1.0, 0.1119], ["Si", 0.8333, 0.3333, 0.1119], ["Si", 0.0, 0.6667, 0.1119], ["Si", 0.0, 0.1667, 0.1119], ["C", 0.1667, 0.6667, 0.1259], ["C", 0.3333, 0.0, 0.1259], ["C", 0.1667, 0.1667, 0.1259], ["C", 0.3333, 0.5, 0.1259], ["C", 0.5, 0.8333, 0.1259], ["C", 0.5, 0.3333, 0.1259], ["C", 0.6667, 0.6667, 0.1259], ["C", 0.8333, 0.0, 0.1259], ["C", 0.6667, 0.1667, 0.1259], ["C", 0.8333, 0.5, 0.1259], ["C", 0.0, 0.8333, 0.1259], ["C", 0.0, 0.3333, 0.1259], ["Si", 0.1667, 0.6667, 0.1678], ["Si", 0.3333, 0.0, 0.1678], ["Si", 0.1667, 0.1667, 0.1678], ["Si", 0.3333, 0.5, 0.1678], ["Si", 0.5, 0.8333, 0.1678], ["Si", 0.5, 0.3333, 0.1678], ["Si", 0.6667, 0.6667, 0.1678], ["Si", 0.8333, 0.0, 0.1678], ["Si", 0.6667, 0.1667, 0.1678], ["Si", 0.8333, 0.5, 0.1678], ["Si", 0.0, 0.8333, 0.1678], ["Si", 0.0, 0.3333, 0.1678], ["C", 1.0, 0.5, 0.1817], ["C", 0.1667, 0.8333, 0.1817], ["C", 0.0, 0.0, 0.1817], ["C", 0.1667, 0.3333, 0.1817], ["C", 0.3333, 0.6667, 0.1817], ["C", 0.3333, 0.1667, 0.1817], ["C", 0.5, 0.5, 0.1817], ["C", 0.6667, 0.8333, 0.1817], ["C", 0.5, 1.0, 0.1817], ["C", 0.6667, 0.3333, 0.1817], ["C", 0.8333, 0.6667, 0.1817], ["C", 0.8333, 0.1667, 0.1817], ["Si", 1.0, 0.5, 0.2237], ["Si", 0.1667, 0.8333, 0.2237], ["Si", 0.0, 0.0, 0.2237], ["Si", 0.1667, 0.3333, 0.2237], ["Si", 0.3333, 0.6667, 0.2237], ["Si", 0.3333, 0.1667, 0.2237], ["Si", 0.5, 0.5, 0.2237], ["Si", 0.6667, 0.8333, 0.2237], ["Si", 0.5, 1.0, 0.2237], ["Si", 0.6667, 0.3333, 0.2237], ["Si", 0.8333, 0.6667, 0.2237], ["Si", 0.8333, 0.1667, 0.2237], ["C", 0.1667, 0.6667, 0.2377], ["C", 0.3333, 0.0, 0.2377], ["C", 0.1667, 0.1667, 0.2377], ["C", 0.3333, 0.5, 0.2377], ["C", 0.5, 0.8333, 0.2377], ["C", 0.5, 0.3333, 0.2377], ["C", 0.6667, 0.6667, 0.2377], ["C", 0.8333, 0.0, 0.2377], ["C", 0.6667, 0.1667, 0.2377], ["C", 0.8333, 0.5, 0.2377], ["C", 0.0, 0.8333, 0.2377], ["C", 0.0, 0.3333, 0.2377], ["H", 0.1667, 0.6667, 0.2615], ["H", 0.3333, 0.0, 0.2615], ["H", 0.1667, 0.1667, 0.2615], ["H", 0.3333, 0.5, 0.2615], ["H", 0.5, 0.8333, 0.2615], ["H", 0.5, 0.3333, 0.2615], ["H", 0.6667, 0.6667, 0.2615], ["H", 0.8333, 0.0, 0.2615], ["H", 0.6667, 0.1667, 0.2615], ["H", 0.8333, 0.5, 0.2615], ["H", 0.0, 0.8333, 0.2615], ["H", 0.0, 0.3333, 0.2615], ["O", 0.1091, 0.4936, 0.9065], ["Y", 0.6218, 0.6272, 0.737], ["Y", 0.1298, 0.518, 0.7413], ["Y", 0.8208, 0.8763, 0.6788], ["O", 0.9447, 0.4335, 0.7045], ["Y", 0.2359, 0.689, 0.8718], ["O", 0.3263, 0.1519, 0.9626], ["O", 0.8224, 0.8536, 0.75], ["O", 0.8576, 0.0967, 0.6993], ["O", 0.9321, 0.2867, 0.8474], ["O", 0.9461, 0.092, 0.7911], ["O", 0.4375, 0.432, 0.7061], ["O", 0.2393, 0.1828, 0.752], ["O", 0.8376, 0.1772, 0.6446], ["Y", 0.7875, 0.4185, 0.8545], ["O", 0.3087, 0.7047, 0.7144], ["O", 0.6496, 0.8213, 0.6447], ["O", 0.6703, 0.335, 0.6466], ["Y", 0.3357, 0.8624, 0.6772], ["Y", 0.0592, 0.669, 0.8031], ["O", 0.2729, 0.3238, 0.8304], ["O", 0.8597, 0.6667, 0.9626], ["O", 0.6633, 0.9024, 0.8825], ["O", 0.3588, 0.577, 0.8755], ["Y", 0.5908, 0.6722, 0.8618], ["O", 0.3633, 0.932, 0.762], ["Y", 0.0225, 0.3198, 0.6747], ["Y", 0.0008, 0.8135, 0.7413], ["O", 0.0055, 0.6195, 0.7549], ["O", 0.6389, 0.1901, 0.7712], ["O", 0.0739, 0.874, 0.9115], ["O", 0.6748, 0.3334, 0.9617], ["Y", 0.4407, 0.6064, 0.6729], ["O", 0.8359, 0.1585, 0.9644], ["O", 0.9948, 0.4954, 0.9635], ["O", 0.8079, 0.6215, 0.7163], ["Y", 0.6802, 0.1339, 0.682], ["Y", 0.1535, 0.3445, 0.8688], ["O", 0.5971, 0.1933, 0.8503], ["O", 0.5278, 0.6411, 0.81], ["O", 0.3027, 0.1555, 0.6432], ["Y", 0.7857, 0.4121, 0.7486], ["O", 0.9595, 0.142, 0.9029], ["Y", 0.4798, 0.4064, 0.8034], ["Al", 0.3049, 0.3524, 0.7345], ["O", 0.1717, 0.3261, 0.9612], ["O", 0.0369, 0.938, 0.6991], ["Y", 0.4469, 0.1426, 0.7405], ["Y", 0.1453, 0.0899, 0.8072], ["Y", 0.6927, 0.5268, 0.9327], ["Y", 0.8444, 0.239, 0.8005], ["Y", 0.7377, 0.8684, 0.7947], ["O", 0.1676, 0.8602, 0.647], ["Y", 0.8433, 0.5223, 0.6759], ["Y", 0.9561, 0.8109, 0.8714], ["Y", 0.7683, 0.9716, 0.9304], ["O", 0.6488, 0.8214, 0.9638], ["Y", 0.3101, 0.5039, 0.9314], ["O", 0.6104, 0.7439, 0.7004], ["Y", 0.473, 0.2965, 0.6735], ["O", 0.8526, 0.4549, 0.8047], ["O", 0.1507, 0.337, 0.7164], ["O", 0.1968, 0.3622, 0.6453], ["O", 0.6444, 0.0903, 0.9215], ["O", 0.9457, 0.3099, 0.7575], ["O", 0.5888, 0.4533, 0.8483], ["O", 0.8378, 0.6875, 0.6467], ["O", 0.5092, 0.4889, 0.6445], ["O", 0.3207, 0.0649, 0.6931], ["O", 0.6318, 0.2894, 0.7063], ["Al", 0.4356, 0.8472, 0.7391], ["O", 0.3661, 0.868, 0.842], ["O", 0.5156, 0.9813, 0.7114], ["O", 0.8046, 0.4468, 0.9033], ["O", 0.9836, 0.9998, 0.9619], ["O", 0.3948, 0.1109, 0.9005], ["O", 0.2883, 0.3098, 0.9002], ["O", 0.0166, 0.6553, 0.8531], ["O", 0.3813, 0.1638, 0.8112], ["O", 0.2059, 0.8572, 0.9661], ["O", 0.0596, 0.8664, 0.7896], ["Y", 0.9786, 0.1319, 0.7413], ["O", 0.4993, 0.5021, 0.9603], ["Y", 0.5238, 0.0044, 0.8792], ["Y", 0.4842, 0.0299, 0.807], ["O", 0.0125, 0.0117, 0.6454], ["O", 0.9994, 0.4965, 0.6461], ["O", 0.3246, 0.8252, 0.9094], ["O", 0.8007, 0.8271, 0.8379], ["Y", 0.8736, 0.3184, 0.9294], ["Al", 0.3962, 0.6359, 0.7857], ["Al", 0.1601, 0.0101, 0.6678], ["O", 0.3325, 0.6936, 0.6455], ["O", 0.7412, 0.6861, 0.8964], ["O", 0.5865, 0.4234, 0.7605], ["O", 0.3623, 0.4914, 0.7612], ["Y", 0.0956, 0.6961, 0.9341], ["O", 0.5085, 0.0126, 0.6463], ["Y", 0.4227, 0.026, 0.9415], ["O", 0.6866, 0.0167, 0.8181], ["Y", 0.4003, 0.2373, 0.8635], ["Y", 0.1512, 0.1056, 0.9269], ["Y", 0.8561, 0.049, 0.8572], ["O", 0.3158, 0.6608, 0.9629], ["O", 0.2258, 0.6155, 0.7892], ["O", 0.5234, 0.7873, 0.7637], ["O", 0.0754, 0.0502, 0.8547]]}, "structure_after_r2scan": {"lattice_angstrom": [[9.228, 5.328, 0.0], [-9.228, 5.328, 0.0], [0.0, 0.0, 45.018]], "sites_fractional": [["Si", 0.0023, 0.4998, 0.6096], ["Si", 0.1644, 0.8352, 0.6091], ["Si", 0.0007, 0.0032, 0.6093], ["Si", 0.1732, 0.3393, 0.6091], ["Si", 0.3357, 0.6711, 0.609], ["Si", 0.3255, 0.1629, 0.6073], ["Si", 0.502, 0.4983, 0.6093], ["Si", 0.6671, 0.8387, 0.6096], ["Si", 0.4997, 0.0019, 0.609], ["Si", 0.6682, 0.3336, 0.6086], ["Si", 0.8334, 0.6701, 0.6102], ["Si", 0.8342, 0.169, 0.608], ["C", 0.167, 0.6689, 0.5959], ["C", 0.3321, 0.9993, 0.5948], ["C", 0.1646, 0.1694, 0.5943], ["C", 0.3378, 0.5047, 0.5952], ["C", 0.5004, 0.8365, 0.595], ["C", 0.4986, 0.3304, 0.5953], ["C", 0.6667, 0.6686, 0.596], ["C", 0.8348, 0.0023, 0.595], ["C", 0.6665, 0.1674, 0.5948], ["C", 0.8348, 0.5025, 0.5959], ["C", 0.9994, 0.8353, 0.5953], ["C", 0.0032, 0.3352, 0.595], ["Si", 0.1666, 0.6671, 0.5533], ["Si", 0.3331, 0.9994, 0.5528], ["Si", 0.1656, 0.1671, 0.5527], ["Si", 0.3343, 0.5011, 0.5531], ["Si", 0.5001, 0.8338, 0.5531], ["Si", 0.4997, 0.3326, 0.553], ["Si", 0.6666, 0.6671, 0.5535], ["Si", 0.8339, 0.0003, 0.5531], ["Si", 0.6663, 0.1665, 0.5528], ["Si", 0.8337, 0.5006, 0.5534], ["Si", 0.9996, 0.8334, 0.5532], ["Si", 0.0008, 0.3336, 0.553], ["C", 0.1667, 0.5, 0.539], ["C", 0.3333, 0.8333, 0.539], ["C", 0.1667, 1.0, 0.539], ["C", 0.3333, 0.3333, 0.539], ["C", 0.5, 0.6667, 0.539], ["C", 0.5, 0.1667, 0.539], ["C", 0.6667, 0.5, 0.539], ["C", 0.8333, 0.8333, 0.539], ["C", 0.6667, 1.0, 0.539], ["C", 0.8333, 0.3333, 0.539], ["C", 0.0, 0.6667, 0.539], ["C", 0.0, 0.1667, 0.539], ["Si", 0.1667, 0.5, 0.4969], ["Si", 0.3333, 0.8333, 0.4969], ["Si", 0.1667, 1.0, 0.4969], ["Si", 0.3333, 0.3333, 0.4969], ["Si", 0.5, 0.6667, 0.4969], ["Si", 0.5, 0.1667, 0.4969], ["Si", 0.6667, 0.5, 0.4969], ["Si", 0.8333, 0.8333, 0.4969], ["Si", 0.6667, 1.0, 0.4969], ["Si", 0.8333, 0.3333, 0.4969], ["Si", 0.0, 0.6667, 0.4969], ["Si", 0.0, 0.1667, 0.4969], ["C", 0.1667, 0.6667, 0.4829], ["C", 0.3333, 0.0, 0.4829], ["C", 0.1667, 0.1667, 0.4829], ["C", 0.3333, 0.5, 0.4829], ["C", 0.5, 0.8333, 0.4829], ["C", 0.5, 0.3333, 0.4829], ["C", 0.6667, 0.6667, 0.4829], ["C", 0.8333, 0.0, 0.4829], ["C", 0.6667, 0.1667, 0.4829], ["C", 0.8333, 0.5, 0.4829], ["C", 0.0, 0.8333, 0.4829], ["C", 0.0, 0.3333, 0.4829], ["Si", 0.1667, 0.6667, 0.4409], ["Si", 0.3333, 0.0, 0.4409], ["Si", 0.1667, 0.1667, 0.4409], ["Si", 0.3333, 0.5, 0.4409], ["Si", 0.5, 0.8333, 0.4409], ["Si", 0.5, 0.3333, 0.4409], ["Si", 0.6667, 0.6667, 0.4409], ["Si", 0.8333, 0.0, 0.4409], ["Si", 0.6667, 0.1667, 0.4409], ["Si", 0.8333, 0.5, 0.4409], ["Si", 0.0, 0.8333, 0.4409], ["Si", 0.0, 0.3333, 0.4409], ["C", 1.0, 0.5, 0.4271], ["C", 0.1667, 0.8333, 0.4271], ["C", 0.0, 0.0, 0.4271], ["C", 0.1667, 0.3333, 0.4271], ["C", 0.3333, 0.6667, 0.4271], ["C", 0.3333, 0.1667, 0.4271], ["C", 0.5, 0.5, 0.4271], ["C", 0.6667, 0.8333, 0.4271], ["C", 0.5, 1.0, 0.4271], ["C", 0.6667, 0.3333, 0.4271], ["C", 0.8333, 0.6667, 0.4271], ["C", 0.8333, 0.1667, 0.4271], ["Si", 1.0, 0.5, 0.385], ["Si", 0.1667, 0.8333, 0.385], ["Si", 0.0, 0.0, 0.385], ["Si", 0.1667, 0.3333, 0.385], ["Si", 0.3333, 0.6667, 0.385], ["Si", 0.3333, 0.1667, 0.385], ["Si", 0.5, 0.5, 0.385], ["Si", 0.6667, 0.8333, 0.385], ["Si", 0.5, 1.0, 0.385], ["Si", 0.6667, 0.3333, 0.385], ["Si", 0.8333, 0.6667, 0.385], ["Si", 0.8333, 0.1667, 0.385], ["C", 0.1667, 0.6667, 0.371], ["C", 0.3333, 0.0, 0.371], ["C", 0.1667, 0.1667, 0.371], ["C", 0.3333, 0.5, 0.371], ["C", 0.5, 0.8333, 0.371], ["C", 0.5, 0.3333, 0.371], ["C", 0.6667, 0.6667, 0.371], ["C", 0.8333, 0.0, 0.371], ["C", 0.6667, 0.1667, 0.371], ["C", 0.8333, 0.5, 0.371], ["C", 0.0, 0.8333, 0.371], ["C", 0.0, 0.3333, 0.371], ["H", 0.1667, 0.6667, 0.3472], ["H", 0.3333, 0.0, 0.3472], ["H", 0.1667, 0.1667, 0.3472], ["H", 0.3333, 0.5, 0.3472], ["H", 0.5, 0.8333, 0.3472], ["H", 0.5, 0.3333, 0.3472], ["H", 0.6667, 0.6667, 0.3472], ["H", 0.8333, 0.0, 0.3472], ["H", 0.6667, 0.1667, 0.3472], ["H", 0.8333, 0.5, 0.3472], ["H", 0.0, 0.8333, 0.3472], ["H", 0.0, 0.3333, 0.3472], ["Si", 0.9953, 0.4946, 0.9986], ["Si", 0.173, 0.8373, 0.0002], ["Si", 0.9957, 0.9959, 0.998], ["Si", 0.1648, 0.3298, 0.9975], ["Si", 0.325, 0.659, 0.9977], ["Si", 0.3312, 0.1689, 0.9997], ["Si", 0.5013, 0.4995, 0.997], ["Si", 0.6637, 0.8277, 0.9997], ["Si", 0.4996, 0.9953, 0.0106], ["Si", 0.6634, 0.3307, 0.9994], ["Si", 0.837, 0.6657, 0.9989], ["Si", 0.8356, 0.1608, 0.0], ["C", 0.1633, 0.6642, 0.013], ["C", 0.3357, 0.0036, 0.0153], ["C", 0.1632, 0.1636, 0.013], ["C", 0.3333, 0.4976, 0.0122], ["C", 0.4944, 0.8255, 0.0138], ["C", 0.499, 0.3332, 0.0132], ["C", 0.6675, 0.6636, 0.013], ["C", 0.8306, 0.9944, 0.0141], ["C", 0.6678, 0.1649, 0.0139], ["C", 0.8307, 0.4956, 0.0134], ["C", 0.003, 0.8337, 0.013], ["C", 0.9997, 0.3311, 0.0132], ["Si", 0.1651, 0.6651, 0.0552], ["Si", 0.3329, 0.001, 0.0573], ["Si", 0.1658, 0.1667, 0.0551], ["Si", 0.333, 0.4991, 0.0547], ["Si", 0.4986, 0.8305, 0.0568], ["Si", 0.4998, 0.3346, 0.0553], ["Si", 0.6671, 0.6657, 0.0551], ["Si", 0.8339, 0.9988, 0.0556], ["Si", 0.6678, 0.1676, 0.0569], ["Si", 0.8327, 0.4995, 0.0553], ["Si", 0.0001, 0.8331, 0.0552], ["Si", 0.0008, 0.3331, 0.0552], ["C", 0.1667, 0.5, 0.0698], ["C", 0.3333, 0.8333, 0.0698], ["C", 0.1667, 1.0, 0.0698], ["C", 0.3333, 0.3333, 0.0698], ["C", 0.5, 0.6667, 0.0698], ["C", 0.5, 0.1667, 0.0698], ["C", 0.6667, 0.5, 0.0698], ["C", 0.8333, 0.8333, 0.0698], ["C", 0.6667, 1.0, 0.0698], ["C", 0.8333, 0.3333, 0.0698], ["C", 0.0, 0.6667, 0.0698], ["C", 0.0, 0.1667, 0.0698], ["Si", 0.1667, 0.5, 0.1119], ["Si", 0.3333, 0.8333, 0.1119], ["Si", 0.1667, 1.0, 0.1119], ["Si", 0.3333, 0.3333, 0.1119], ["Si", 0.5, 0.6667, 0.1119], ["Si", 0.5, 0.1667, 0.1119], ["Si", 0.6667, 0.5, 0.1119], ["Si", 0.8333, 0.8333, 0.1119], ["Si", 0.6667, 1.0, 0.1119], ["Si", 0.8333, 0.3333, 0.1119], ["Si", 0.0, 0.6667, 0.1119], ["Si", 0.0, 0.1667, 0.1119], ["C", 0.1667, 0.6667, 0.1259], ["C", 0.3333, 0.0, 0.1259], ["C", 0.1667, 0.1667, 0.1259], ["C", 0.3333, 0.5, 0.1259], ["C", 0.5, 0.8333, 0.1259], ["C", 0.5, 0.3333, 0.1259], ["C", 0.6667, 0.6667, 0.1259], ["C", 0.8333, 0.0, 0.1259], ["C", 0.6667, 0.1667, 0.1259], ["C", 0.8333, 0.5, 0.1259], ["C", 0.0, 0.8333, 0.1259], ["C", 0.0, 0.3333, 0.1259], ["Si", 0.1667, 0.6667, 0.1678], ["Si", 0.3333, 0.0, 0.1678], ["Si", 0.1667, 0.1667, 0.1678], ["Si", 0.3333, 0.5, 0.1678], ["Si", 0.5, 0.8333, 0.1678], ["Si", 0.5, 0.3333, 0.1678], ["Si", 0.6667, 0.6667, 0.1678], ["Si", 0.8333, 0.0, 0.1678], ["Si", 0.6667, 0.1667, 0.1678], ["Si", 0.8333, 0.5, 0.1678], ["Si", 0.0, 0.8333, 0.1678], ["Si", 0.0, 0.3333, 0.1678], ["C", 1.0, 0.5, 0.1817], ["C", 0.1667, 0.8333, 0.1817], ["C", 0.0, 0.0, 0.1817], ["C", 0.1667, 0.3333, 0.1817], ["C", 0.3333, 0.6667, 0.1817], ["C", 0.3333, 0.1667, 0.1817], ["C", 0.5, 0.5, 0.1817], ["C", 0.6667, 0.8333, 0.1817], ["C", 0.5, 1.0, 0.1817], ["C", 0.6667, 0.3333, 0.1817], ["C", 0.8333, 0.6667, 0.1817], ["C", 0.8333, 0.1667, 0.1817], ["Si", 1.0, 0.5, 0.2237], ["Si", 0.1667, 0.8333, 0.2237], ["Si", 0.0, 0.0, 0.2237], ["Si", 0.1667, 0.3333, 0.2237], ["Si", 0.3333, 0.6667, 0.2237], ["Si", 0.3333, 0.1667, 0.2237], ["Si", 0.5, 0.5, 0.2237], ["Si", 0.6667, 0.8333, 0.2237], ["Si", 0.5, 1.0, 0.2237], ["Si", 0.6667, 0.3333, 0.2237], ["Si", 0.8333, 0.6667, 0.2237], ["Si", 0.8333, 0.1667, 0.2237], ["C", 0.1667, 0.6667, 0.2377], ["C", 0.3333, 0.0, 0.2377], ["C", 0.1667, 0.1667, 0.2377], ["C", 0.3333, 0.5, 0.2377], ["C", 0.5, 0.8333, 0.2377], ["C", 0.5, 0.3333, 0.2377], ["C", 0.6667, 0.6667, 0.2377], ["C", 0.8333, 0.0, 0.2377], ["C", 0.6667, 0.1667, 0.2377], ["C", 0.8333, 0.5, 0.2377], ["C", 0.0, 0.8333, 0.2377], ["C", 0.0, 0.3333, 0.2377], ["H", 0.1667, 0.6667, 0.2615], ["H", 0.3333, 0.0, 0.2615], ["H", 0.1667, 0.1667, 0.2615], ["H", 0.3333, 0.5, 0.2615], ["H", 0.5, 0.8333, 0.2615], ["H", 0.5, 0.3333, 0.2615], ["H", 0.6667, 0.6667, 0.2615], ["H", 0.8333, 0.0, 0.2615], ["H", 0.6667, 0.1667, 0.2615], ["H", 0.8333, 0.5, 0.2615], ["H", 0.0, 0.8333, 0.2615], ["H", 0.0, 0.3333, 0.2615], ["O", 0.1144, 0.4605, 0.905], ["Y", 0.6104, 0.5928, 0.7356], ["Y", 0.1199, 0.4833, 0.7416], ["Y", 0.8085, 0.8375, 0.6783], ["O", 0.9438, 0.4116, 0.7041], ["Y", 0.2272, 0.6384, 0.8674], ["O", 0.3317, 0.1583, 0.9636], ["O", 0.8113, 0.8213, 0.7483], ["O", 0.8527, 0.0664, 0.6985], ["O", 0.9254, 0.2537, 0.8471], ["O", 0.938, 0.0579, 0.7898], ["O", 0.4278, 0.3901, 0.7069], ["O", 0.2271, 0.1478, 0.7531], ["O", 0.8321, 0.1755, 0.6442], ["Y", 0.7788, 0.3776, 0.855], ["O", 0.2949, 0.6683, 0.7137], ["O", 0.6716, 0.8548, 0.6454], ["O", 0.67, 0.3322, 0.6456], ["Y", 0.3259, 0.8381, 0.6762], ["Y", 0.0439, 0.6311, 0.8023], ["O", 0.2674, 0.2871, 0.8302], ["O", 0.8477, 0.6617, 0.9631], ["O", 0.6587, 0.8677, 0.8846], ["O", 0.3592, 0.5362, 0.8758], ["Y", 0.5866, 0.6355, 0.8608], ["O", 0.3504, 0.8964, 0.7614], ["Y", 0.0118, 0.2916, 0.6747], ["Y", 0.99, 0.78, 0.7408], ["O", 0.9942, 0.5849, 0.7546], ["O", 0.6298, 0.1544, 0.771], ["O", 0.0686, 0.84, 0.9102], ["O", 0.6521, 0.311, 0.9629], ["Y", 0.3916, 0.549, 0.6762], ["O", 0.832, 0.1518, 0.9644], ["O", 0.9898, 0.4906, 0.9621], ["O", 0.799, 0.5908, 0.7156], ["Y", 0.6715, 0.0888, 0.6809], ["Y", 0.1467, 0.2971, 0.8695], ["O", 0.5833, 0.15, 0.8517], ["O", 0.5212, 0.6048, 0.8094], ["O", 0.2972, 0.1443, 0.6435], ["Y", 0.7757, 0.3754, 0.7468], ["O", 0.959, 0.1226, 0.9026], ["Y", 0.4723, 0.3686, 0.8029], ["Al", 0.2956, 0.3155, 0.735], ["O", 0.165, 0.3273, 0.9613], ["O", 0.031, 0.909, 0.699], ["Y", 0.4404, 0.1084, 0.7396], ["Y", 0.1363, 0.0574, 0.8067], ["Y", 0.704, 0.5107, 0.9324], ["Y", 0.837, 0.2055, 0.7996], ["Y", 0.7324, 0.8348, 0.794], ["O", 0.1641, 0.8475, 0.6465], ["Y", 0.8438, 0.5021, 0.6745], ["Y", 0.9527, 0.7778, 0.8698], ["Y", 0.7734, 0.9601, 0.9312], ["O", 0.6421, 0.8191, 0.9645], ["Y", 0.3173, 0.4858, 0.9303], ["O", 0.5884, 0.6952, 0.6976], ["Y", 0.4746, 0.271, 0.673], ["O", 0.8404, 0.4174, 0.8049], ["O", 0.1474, 0.3081, 0.7155], ["O", 0.192, 0.3556, 0.6456], ["O", 0.6538, 0.0779, 0.9201], ["O", 0.9359, 0.2749, 0.7563], ["O", 0.5809, 0.4139, 0.8478], ["O", 0.8347, 0.6744, 0.6469], ["O", 0.4996, 0.4785, 0.6457], ["O", 0.315, 0.0439, 0.693], ["O", 0.6278, 0.2503, 0.7055], ["Al", 0.4215, 0.8102, 0.7386], ["O", 0.3654, 0.8296, 0.8416], ["O", 0.5021, 0.9443, 0.7111], ["O", 0.7983, 0.407, 0.9038], ["O", 0.9845, 0.9929, 0.9619], ["O", 0.3911, 0.0792, 0.9039], ["O", 0.2851, 0.2707, 0.9011], ["O", 0.0094, 0.6185, 0.8522], ["O", 0.3717, 0.1251, 0.8122], ["O", 0.2169, 0.8685, 0.965], ["O", 0.0394, 0.8287, 0.7899], ["Y", 0.9708, 0.0963, 0.7401], ["O", 0.505, 0.4964, 0.9601], ["Y", 0.5065, 0.957, 0.8819], ["Y", 0.4773, 0.9937, 0.8072], ["O", 0.0092, 0.0023, 0.6462], ["O", 0.0045, 0.4914, 0.6459], ["O", 0.316, 0.774, 0.9042], ["O", 0.7937, 0.7967, 0.8376], ["Y", 0.9056, 0.3077, 0.9273], ["Al", 0.3871, 0.6002, 0.7857], ["Al", 0.1548, 0.9932, 0.6677], ["O", 0.3391, 0.6803, 0.6458], ["O", 0.7411, 0.646, 0.8936], ["O", 0.5756, 0.3864, 0.7594], ["O", 0.3512, 0.4566, 0.7609], ["Y", 0.1329, 0.6945, 0.9343], ["O", 0.496, 0.0038, 0.6461], ["Y", 0.4858, 0.0905, 0.9448], ["O", 0.6819, 0.983, 0.8175], ["Y", 0.3976, 0.2009, 0.8633], ["Y", 0.1571, 0.065, 0.9275], ["Y", 0.8424, 0.0154, 0.8572], ["O", 0.3103, 0.6502, 0.9616], ["O", 0.2158, 0.5792, 0.7903], ["O", 0.5111, 0.7511, 0.7632], ["O", 0.0655, 0.0219, 0.8547]]}, "definitions": "The barrier for holes is the channel's valence edge less the insulator's, and that for electrons is the insulator's conduction edge less the channel's. By our own rule, the glass's valence edge passes over one filled level for every 20 anions, which in oxides usually puts it 0.2 to 0.7 eV under the highest, and with nitrogen can put it further. Its conduction edge passes over up to as many empty levels that are spread over fewer than ten atoms.", "run_times": ["r²SCAN and HSE06 on the channel's crystal (8 atoms): 8 s on 16 vCPUs (Intel Xeon).", "melt, quench and vibrations of the glass with PET-MAD, 6 runs (100 atoms): 1,407 to 1,757 s each on 4 vCPUs (AMD EPYC).", "r²SCAN relaxation of the glass in the DFT code, 6 runs (100 atoms): 154 to 314 s each on 16 vCPUs (AMD EPYC).", "levels of the glass in the DFT code, once with HSE06 and twice with dielectric-dependent PBE0, 6 runs (100 atoms): 286 to 358 s each on 16 vCPUs (AMD EPYC, Intel Xeon).", "melt and quench of the insulator on the channel with PET-MAD, 10 runs (275 atoms): 812 to 1,615 s each on 16 vCPUs (AMD EPYC, Intel Xeon).", "r²SCAN relaxation of the stack in the DFT code, 10 runs (371 atoms): 208 to 625 s each on 16 vCPUs (AMD EPYC, Intel Xeon)."]}